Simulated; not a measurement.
{"formula": "La4CoPt", "space_group": "C2/c", "property": "Bader charges", "method": {"name": "r²SCAN, with Bader's analysis of the density", "program": "our DFT code", "known_error": "In our tests on over 100 crystals, our DFT code's and VASP's mean charges of an element differed by 0.01 e in the median, and by about 0.3 e at most, in perchlorates, where our DFT code's match a calculation with all the electrons."}, "notes": ["Sites are numbered by element in the order of the structure's list, and are given only where an element's atoms differ by 0.05 e or more.", "A Bader charge is not an oxidation state: in a salt it's usually smaller, and in an alloy it also counts how the atoms share the space.", "Our own script averages the atoms' charges, and gives any maximum of the density on a bond between two like atoms of a non-metal or metalloid to those atoms.", "Electrons between the atoms, as in an electride, count as an atom's unless the density has a maximum there.", "The values leave out spin–orbit coupling.", "The remaining notes are on the crystal's structure and ground state.", "r²SCAN puts the magnetic metals Cr, Fe and Co too low in energy beside many of their compounds, so one that has been made can seem unstable, most of all where that element is among its competing phases."], "caution": "The crystal's structure or ground state is in some doubt; see the notes after the results.", "structure": {"cell": {"a": 9.111, "b": 14.015, "c": 7.168, "beta": 128.79}, "sites": [["La", "8f", 0.1752, 0.2394, 0.183], ["La", "8f", 0.2424, 0.0072, 0.7963], ["Co", "4e", 0, 0.1174, 0.25], ["Pt", "4e", 0, 0.626, 0.25]], "relaxed_in": "r²SCAN", "starting_structure": "a calculated one from the Alexandria database"}, "values": {"mean_charges_e": {"La": 1.03, "Co": -1.8, "Pt": -2.33}, "charges_of_unlike_sites_e": {"La1": 1.01, "La2": 1.06}, "mean_basin_volumes_Å3": {"La": 27.8, "Co": 29.0, "Pt": 38.1}}, "ground_state": {"method": "r²SCAN", "program": "our DFT code", "energy_above_hull_meV_per_atom": 72, "magnetic_order": "none"}, "notes_on_the_results": {"notes": ["The remaining notes are on the crystal's structure and ground state.", "The crystal's relaxation moved far from the starting structure."]}, "run_times": {"this_property": ["Our DFT code, r²SCAN single point with Bader charges (12 atoms, 288 k-points): 42 s on 16 vCPUs (Intel Xeon)."]}}